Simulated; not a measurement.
{"defect": "a vacancy of Ga", "place": "2.4 Å into the In₀.₅Ga₀.₅As from interface 2, the lower As-terminated (001) face of In₀.₅Ga₀.₅As under Al₂O₃", "stack": "Al₂O₃ on As-terminated In₀.₅Ga₀.₅As(001)", "series": ["the Ga vacancy in a stack of Al₂O₃ on As-terminated In₀.₅Ga₀.₅As(001), by its depth at interface 2, the lower As-terminated (001) face of In₀.₅Ga₀.₅As under Al₂O₃"], "model": "The clean cell has 247 atoms and is 11.8 × 11.7 Å in the plane. It repeats 20 Å of In₀.₅Ga₀.₅As and 12 Å of amorphous Al₂O₃, with no vacuum. The cell is a periodic stack of 20 Å of In₀.₅Ga₀.₅As(001), at its own r²SCAN lattice in the plane, and 12 Å of amorphous Al₂O₃, of about 3.2 g/cm³. The alloy is ordered, with In and Ga in alternate planes that are normal to the interface. The channel's two faces have 13 As–Al and 4 As–H bonds, and 4 As–As between their own atoms. The film has just enough oxygen to close every shell. The learned potentials NEP89 and PET-MAD melted the film and cooled it over about 110 ps, with restraints that kept the faces' chosen bonds, the layers and a small dipole, and kept it from crystallising. It was chosen from several such quenches for a clean gap and a weak field in the channel, in r²SCAN. r²SCAN made and undid 12 defects in it, to let it settle, and relaxed its atoms and its period. A real interface has many local structures, and this is only one model. Its faces' As was allowed to bond to the film's metal but not to O, which sets a large dipole. Seven As atoms there are threefold. In HSE06 the film's bands, and probably its defects' levels with them, lie 1.7 eV lower against the channel than on a cation-terminated (001) face, and the barrier for electrons is 1.1 eV in place of 2.8. Measured barriers are nearer the latter.", "method": "Plane-wave PAW DFT in our DFT code, with waves that fade out about a cutoff of 510 eV and end at 561, the one k-point (¼, ¼, ¼) and 0.01 eV of Gaussian smearing. The meta-GGA r²SCAN and the screened hybrid HSE06 each relaxed all the atoms, at a fixed lattice. The learned potential PET-MAD, which knows no charge, relaxed 66 starts near this site and proposed 30 forms. Rough neutral single points, and then the relaxed states' orbitals, suggested which charges could be stable with the Fermi level between about -0.2 and 1.1 eV on HSE06's scale below. No charge past ±4 was tried, nor past ±2 in a cell that differs from the clean one only by an O atom or an added H. r²SCAN relaxed the likeliest forms, and some that were built by rule, with the charge +4, +3, +2, +1, 0, −1, −2 or −3. In each charge that it held, it also relaxed any new form among the lowest two that another learned potential found from those forms and 32 or more distortions. That search had two rounds, whose starts and forms are counted together, repeats included. The second had more and other distortions, and handed up to twice as many forms to r²SCAN. In the end each charge's Gaussian was moved across the layers from the defect's centre, by its fitted dipole over that charge and by 4 Å at most. The dipole was fitted again there, and that correction is the one used unless it gave a lower energy. The forms were then ranked again. HSE06 relaxed the lowest of them and further starts, with the charge +3, +2, +1, 0, −1, −2 or −3. Each charge's lowest state was then solved again, in every functional, with a free spin and a search for lower electronic states. A charge counts only if it stays at the defect. Its periodic images are removed by this study's own solution of Komsa and Pasquarello's model, with a Gaussian charge and a fitted dipole between layers of calculated permittivity, lined up at the far atoms. As a check, HSE06 relaxed each state again in a cell of twice the area, without that search. A layer's band edges are calculated apart, in the same functional on a k-mesh, and lined up by the potential at its inner atoms. They are the bulk material's, and lack a thin layer's confinement, though a monolayer's are those of the lone sheet. A crystal's have r²SCAN's shift from spin–orbit coupling, which nothing else has, and a glass's lie in the tails of its bands. No energy has vibrations or temperature.", "known_errors": "Against 10 measured levels of dangling bonds at Si and SiC under SiO₂, HSE06 was 0.58 eV off on average (28% of the gap). That failed our check, as it did no better between like cases than predicting no change. On Si its +1/0 levels were on average 0.31 eV too low (28%), and its 0/−1 levels 0.13 eV too high (12%). On SiC those of a C adatom over a second-layer C, which may not be the measured centre, were 2.01 eV too high (62%). Against 46 measured levels of main-group defects in bulk crystals, placed in the middle of such stacks' channels, HSE06 gave a value for 43, and was 0.13 eV off on average (7% of the gap). That missed our marks, but beat predicting no change between like cases. Against 24 measured levels of transition metals placed likewise, HSE06 was 0.18 eV off on average (13% of the gap). That passed our check. Against 9 measured levels in insulators, which are less surely assigned, HSE06 gave a value for 7, and was 0.54 eV off on average (8% of the insulator's calculated gap), mostly too low. That missed our marks, but beat predicting no change between like cases. Against 36 measured valence offsets at insulators, HSE06 was 0.73 eV off on average (36% of their size), mostly too low. That missed our marks, but beat predicting no change between like cases. HSE06's isotropic hyperfine couplings were a median of 22% from 9 measured ones. That missed our marks, but beat predicting no change between like cases. This stack's HSE06 barrier for holes from In₀.₅Ga₀.₅As into amorphous Al₂O₃, as a mean over its interfaces, is 1.17 eV (44%) over one laboratory's measurement. This stack's HSE06 barrier for electrons from the valence edge of In₀.₅Ga₀.₅As into amorphous Al₂O₃, as a mean over its interfaces, is 1.76 eV (52%) under the median of 2 laboratories' measurements. A 4×4 k-mesh moved r²SCAN's formation energies of seven defects by up to 0.03 eV (about 1%) in a stack on Si that is 12 Å wide, and a Si vacancy's by 0.18 eV (about 5%) in one of 11 Å. The search for forms had one round unless the method says two, and it can miss a lower one, above all in a glass. After one round, a harder search put some charge over 0.1 eV lower in r²SCAN in 18 of 70 random defects, by 0.55 eV on average (19% of those formation energies) and up to 1.3. After two, a third round did so in 8 of 50 others, by 0.47 eV on average (23% of those formation energies) and up to 1.0. A state with fewer than two unpaired electrons had our DFT code's light search for lower electronic states, and its standard one lowered none of 180 such states. In 139 defects, VASP's r²SCAN levels on the same structures differed by 0.02 eV on average (0.8% of the first layer's HSE06 gap).", "notes": ["In HSE06's charge +3, +2, +1, 0 and −1 a neighbouring As has moved into the vacant site and left its own, which makes another defect. So a level between such a charge and another joins two different defects.", "A cell of twice the area moves HSE06's energy of charge +3 by +0.20 eV, −1 by +0.19 eV, −2 by +0.17 eV and −3 by +0.23 eV, so the values aren't converged to better than that.", "At a level outside the gap of In₀.₅Ga₀.₅As, one of the two charges would in time give its carrier to those bands. It stays at the defect here, since this thin cell's gap is wider or its own atoms hold it."], "conventions": "Edges, levels and orbitals count from each functional's own valence edge of In₀.₅Ga₀.₅As, where that layer comes nearest to the defect. A formation energy has the Fermi level there, and exchanges atoms with α-Ga. A solid element has its r²SCAN structure, a dense k-mesh, and no spin unless it's Cr, Mn, Fe, Co or Ni. A hybrid's energy for a metal is a doubtful zero, as the program often warned there of an unstable state, and its search lowered Co and Ni by 0.1 to 0.3 eV an atom. Atoms keep their numbers in the clean stack. The near atoms' places count from the defect's centre, with z across the layers. Each is at its periodic image nearest that, so a bond may cross the cell's edge. An IAO charge is an atom's charge in our DFT code's intrinsic atomic orbitals. A distortion includes any shift of whole layers against each other, which so small a cell can exaggerate.", "the_site_in_the_clean_stack_in_HSE06": {"atoms": [{"atom": "Ga10", "bonds_angstrom": ["As 2.429", "As 2.472", "As 2.502", "As 2.572"], "bond_angles_degrees": [88.2, 104.0, 104.4, 111.7, 117.3, 123.9], "iao_charge": 0.11}], "distances_between_its_neighbours_angstrom": [3.46, 3.9, 4.0, 4.06, 4.27, 4.45]}, "band_edges_eV": {"HSE06": {"In₀.₅Ga₀.₅As": {"valence": 0.0, "conduction": 0.52}, "amorphous Al₂O₃": {"valence": -3.58, "conduction": 1.86}}, "HISS": {"In₀.₅Ga₀.₅As": {"valence": 0.0, "conduction": 0.84}, "amorphous Al₂O₃": {"valence": -4.18, "conduction": 2.32}}, "TASK": {"In₀.₅Ga₀.₅As": {"valence": 0.0, "conduction": 0.83}, "amorphous Al₂O₃": {"valence": -3.32, "conduction": 2.8}}, "r²SCAN": {"In₀.₅Ga₀.₅As": {"valence": 0.0, "conduction": 0.19}, "amorphous Al₂O₃": {"valence": -2.95, "conduction": 1.42}}, "G₀W₀ from HSE06, in the bulk crystal, on HSE06's scale, with no like correction to the defect's levels": {"known_error": "G₀W₀'s edges aren't shown to be better than the hybrids'. It has no vertex terms or vibrations, its gap of Si is 1.41 eV, or 26% over the 1.12 measured at room temperature, and a start from r²SCAN made seven crystals' gaps 6 to 15% narrower.", "In₀.₅Ga₀.₅As": {"valence": -0.53, "conduction": 0.14}}}, "lowest held charges as the Fermi level rises through the gap of In₀.₅Ga₀.₅As": {"HSE06": ["+1"], "HISS": ["+3", "+1"], "TASK": ["+1", "−1"], "r²SCAN": ["+1"]}, "charge_transition_levels": [{"charges": "+3/+2", "eV": {"HSE06": 0.68, "HISS": 0.83, "TASK": 0.56, "r²SCAN": 0.46}, "against In₀.₅Ga₀.₅As": {"over the conduction edge": ["HSE06", "r²SCAN"], "in the gap": ["HISS", "TASK"]}, "in_HSE06": {"both_charges_can_be_the_lowest": false, "mass_weighted_distortion_angstrom_root_u": 17.7, "note": "The two charges differ in their bonds, so the distortion and any relaxation energy include that rebonding, which may have a barrier.", "from the edges of In₀.₅Ga₀.₅As, eV": {"over_valence": 0.68, "under_conduction": -0.16}, "from the edges of amorphous Al₂O₃, eV": {"over_valence": 4.26, "under_conduction": 1.18}, "at the fixed atoms of charge +2": {"relaxation_energy_eV": 0.71}, "eV in a cell of twice the area": 0.6}}, {"charges": "+3/+1", "eV": {"HSE06": -0.08, "HISS": 0.13, "TASK": -0.46, "r²SCAN": -0.33}, "against In₀.₅Ga₀.₅As": {"under the valence edge": ["HSE06", "TASK", "r²SCAN"], "in the gap": ["HISS"]}, "in_HSE06": {"both_charges_can_be_the_lowest": true, "mass_weighted_distortion_angstrom_root_u": 33.0, "note": "The two charges differ in their bonds, so the distortion and any relaxation energy include that rebonding, which may have a barrier.", "from the edges of In₀.₅Ga₀.₅As, eV": {"over_valence": -0.08, "under_conduction": 0.6}, "from the edges of amorphous Al₂O₃, eV": {"over_valence": 3.5, "under_conduction": 1.94}, "eV in a cell of twice the area": -0.12}}, {"charges": "+2/+1", "eV": {"HSE06": -0.84, "HISS": -0.56, "TASK": -1.49, "r²SCAN": -1.12}, "against In₀.₅Ga₀.₅As": {"under the valence edge": ["HSE06", "HISS", "TASK", "r²SCAN"]}, "in_HSE06": {"both_charges_can_be_the_lowest": false, "mass_weighted_distortion_angstrom_root_u": 35.5, "note": "The two charges differ in their bonds, so the distortion and any relaxation energy include that rebonding, which may have a barrier.", "from the edges of In₀.₅Ga₀.₅As, eV": {"over_valence": -0.84, "under_conduction": 1.36}, "from the edges of amorphous Al₂O₃, eV": {"over_valence": 2.74, "under_conduction": 2.7}, "at the fixed atoms of charge +2": {"vertical_level_eV": 0.92, "relaxation_energy_eV": 1.76}, "eV in a cell of twice the area": -0.83}}, {"charges": "+1/0", "eV": {"HSE06": 1.11, "HISS": 1.31, "TASK": 0.99, "r²SCAN": 0.84}, "against In₀.₅Ga₀.₅As": {"over the conduction edge": ["HSE06", "HISS", "TASK", "r²SCAN"]}, "in_HSE06": {"both_charges_can_be_the_lowest": false, "mass_weighted_distortion_angstrom_root_u": 7.0, "note": "The two charges differ in their bonds, so the distortion and any relaxation energy include that rebonding, which may have a barrier.", "from the edges of In₀.₅Ga₀.₅As, eV": {"over_valence": 1.11, "under_conduction": -0.59}, "from the edges of amorphous Al₂O₃, eV": {"over_valence": 4.69, "under_conduction": 0.74}, "at the fixed atoms of charge 0": {"vertical_level_eV": 0.52, "relaxation_energy_eV": 0.6}, "eV in a cell of twice the area": 1.0}}, {"charges": "+1/−1", "eV": {"HSE06": 0.83, "HISS": 1.05, "TASK": 0.74, "r²SCAN": 0.61}, "against In₀.₅Ga₀.₅As": {"over the conduction edge": ["HSE06", "HISS", "r²SCAN"], "in the gap": ["TASK"]}, "in_HSE06": {"both_charges_can_be_the_lowest": true, "mass_weighted_distortion_angstrom_root_u": 37.1, "note": "The two charges differ in their bonds, so the distortion and any relaxation energy include that rebonding, which may have a barrier.", "from the edges of In₀.₅Ga₀.₅As, eV": {"over_valence": 0.83, "under_conduction": -0.31}, "from the edges of amorphous Al₂O₃, eV": {"over_valence": 4.41, "under_conduction": 1.03}, "eV in a cell of twice the area": 0.85}}, {"charges": "0/−1", "eV": {"HSE06": 0.54, "HISS": 0.78, "TASK": 0.49, "r²SCAN": 0.37}, "against In₀.₅Ga₀.₅As": {"over the conduction edge": ["HSE06", "r²SCAN"], "in the gap": ["HISS", "TASK"]}, "in_HSE06": {"both_charges_can_be_the_lowest": false, "mass_weighted_distortion_angstrom_root_u": 33.6, "note": "The two charges differ in their bonds, so the distortion and any relaxation energy include that rebonding, which may have a barrier.", "from the edges of In₀.₅Ga₀.₅As, eV": {"over_valence": 0.54, "under_conduction": -0.02}, "from the edges of amorphous Al₂O₃, eV": {"over_valence": 4.12, "under_conduction": 1.32}, "at the fixed atoms of charge 0": {"vertical_level_eV": 1.28, "relaxation_energy_eV": 0.75}, "eV in a cell of twice the area": 0.71}}, {"charges": "−1/−2", "eV": {"HSE06": 1.49, "HISS": 1.49, "TASK": 1.19, "r²SCAN": 1.13}, "against In₀.₅Ga₀.₅As": {"over the conduction edge": ["HSE06", "HISS", "TASK", "r²SCAN"]}, "in_HSE06": {"both_charges_can_be_the_lowest": false, "mass_weighted_distortion_angstrom_root_u": 26.6, "note": "The two charges differ in their bonds, so the distortion and any relaxation energy include that rebonding, which may have a barrier.", "from the edges of In₀.₅Ga₀.₅As, eV": {"over_valence": 1.49, "under_conduction": -0.97}, "from the edges of amorphous Al₂O₃, eV": {"over_valence": 5.07, "under_conduction": 0.37}, "at the fixed atoms of charge −2": {"vertical_level_eV": 0.05, "relaxation_energy_eV": 1.43}, "eV in a cell of twice the area": 1.47}}, {"charges": "−1/−3", "eV": {"HSE06": 1.18, "HISS": 1.32, "TASK": 0.87, "r²SCAN": 0.89}, "against In₀.₅Ga₀.₅As": {"over the conduction edge": ["HSE06", "HISS", "TASK", "r²SCAN"]}, "in_HSE06": {"both_charges_can_be_the_lowest": true, "mass_weighted_distortion_angstrom_root_u": 32.6, "note": "The two charges differ in their bonds, so the distortion and any relaxation energy include that rebonding, which may have a barrier.", "from the edges of In₀.₅Ga₀.₅As, eV": {"over_valence": 1.18, "under_conduction": -0.66}, "from the edges of amorphous Al₂O₃, eV": {"over_valence": 4.76, "under_conduction": 0.68}, "eV in a cell of twice the area": 1.2}}, {"charges": "−2/−3", "eV": {"HSE06": 0.87, "HISS": 1.14, "TASK": 0.56, "r²SCAN": 0.65}, "against In₀.₅Ga₀.₅As": {"over the conduction edge": ["HSE06", "HISS", "r²SCAN"], "in the gap": ["TASK"]}, "in_HSE06": {"both_charges_can_be_the_lowest": false, "mass_weighted_distortion_angstrom_root_u": 17.0, "note": "The two charges differ in their bonds, so the distortion and any relaxation energy include that rebonding, which may have a barrier.", "from the edges of In₀.₅Ga₀.₅As, eV": {"over_valence": 0.87, "under_conduction": -0.35}, "from the edges of amorphous Al₂O₃, eV": {"over_valence": 4.45, "under_conduction": 0.98}, "at the fixed atoms of charge −2": {"vertical_level_eV": 1.32, "relaxation_energy_eV": 0.45}, "at the fixed atoms of charge −3": {"vertical_level_eV": 0.17, "relaxation_energy_eV": 0.7}, "eV in a cell of twice the area": 0.93}}], "U = E(q+1) + E(q−1) − 2E(q), in eV, by q": {"+2": {"HSE06": -1.52, "HISS": -1.39, "TASK": -2.06, "r²SCAN": -1.58}, "+1": {"HSE06": 1.96, "HISS": 1.87, "TASK": 2.48, "r²SCAN": 1.96}, "0": {"HSE06": -0.58, "HISS": -0.53, "TASK": -0.49, "r²SCAN": -0.47}, "−1": {"HSE06": 0.95, "HISS": 0.72, "TASK": 0.7, "r²SCAN": 0.76}, "−2": {"HSE06": -0.61, "HISS": -0.35, "TASK": -0.64, "r²SCAN": -0.48}}, "charge_states": [{"charge": "+3", "formation_energy_eV": {"HSE06": 1.31, "HISS": 1.13, "r²SCAN": 2.06}, "in_HSE06": {"net_spin_moment_mu_B": 0, "atoms": [{"atom": "As1", "bonds_angstrom": {"As4": 2.427, "As19": 2.492, "As18": 2.505}, "bond_angles_degrees": [98.9, 105.0, 111.2], "iao_charge": 0.12, "iao_charge_in_the_clean_stack": -0.43}, {"atom": "As4", "bonds_angstrom": {"As1": 2.427, "Al218": 2.448, "In15": 2.61}, "bond_angles_degrees": [111.2, 114.7, 115.0], "iao_charge": -0.27, "iao_charge_in_the_clean_stack": -0.4}, {"atom": "As19", "bonds_angstrom": {"As1": 2.492, "Ga28": 2.524, "In11": 2.637, "In25": 2.675}, "bond_angles_degrees": [101.1, 107.0, 107.8, 108.9, 111.3, 119.1], "iao_charge": -0.08, "iao_charge_in_the_clean_stack": -0.14}, {"atom": "As18", "bonds_angstrom": {"As1": 2.505, "Ga26": 2.539, "In29": 2.664, "In13": 2.689}, "bond_angles_degrees": [102.1, 109.0, 109.6, 109.8, 111.7, 114.4], "iao_charge": -0.08, "iao_charge_in_the_clean_stack": -0.17}, {"atom": "In9", "bonds_angstrom": {"As6": 2.554, "As22": 2.561, "As17": 2.567}, "bond_angles_degrees": [106.5, 119.2, 127.9], "iao_charge": 0.36, "iao_charge_in_the_clean_stack": 0.23}, {"atom": "Al130", "bonds_angstrom": {"O159": 1.678, "O197": 1.782, "O177": 1.783, "O181": 1.983}, "bond_angles_degrees": [81.4, 96.6, 109.7, 117.2, 124.0, 124.3], "iao_charge": 1.37, "iao_charge_in_the_clean_stack": 1.09}, {"atom": "Al124", "bonds_angstrom": {"O224": 1.818, "O131": 1.841, "O244": 1.845, "O136": 1.849, "O183": 1.951}, "iao_charge": 1.33, "iao_charge_in_the_clean_stack": 1.32}, {"atom": "O159", "bonds_angstrom": {"Al130": 1.678, "Al182": 1.681}, "bond_angles_degrees": [144.8], "iao_charge": -0.94, "iao_charge_in_the_clean_stack": -0.9}], "distances_across_the_defect_angstrom": {"As1–As4": 2.43, "As1–As19": 2.49, "As1–As18": 2.51, "As4–As18": 3.75, "As19–As18": 3.96, "As4–As19": 4.06}, "new_bonds_angstrom": {"As1–As4": 2.43, "As1–As18": 2.51, "As1–As19": 2.49, "Al124–O183": 1.95, "Al130–O181": 1.98, "O137–Al138": 2.22, "O167–Al173": 2.04}, "broken_bonds_angstrom": {"As1–In9": 4.47, "As1–Al130": 4.58, "Al124–O159": 3.41, "Al188–O231": 2.36}, "largest_move_of_a_host_atom_angstrom": {"within 5 Å": 2.35, "beyond": 0.66}, "localised_orbitals": [{"eV": 1.23, "spin": "both", "filling": 0.0, "share_on_the_near_atoms": 0.51, "largest_shares": {"As1": 0.15, "As19": 0.07, "As18": 0.05, "As4": 0.04}}], "included_correction_for_periodic_images_eV": 0.29, "near_atoms_angstrom": {"As1": [0.02, 0.29, 0.02], "As4": [1.71, -0.86, -1.29], "As19": [-1.15, -1.29, 1.55], "As18": [1.53, 1.63, 1.5], "Al218": [0.81, -1.61, -3.44], "In11": [-2.86, -2.81, 0.24], "In15": [3.09, -2.66, 0.01], "O197": [0.69, 0.07, -4.04], "Ga28": [0.22, -2.78, 3.06], "In25": [-2.81, 0.17, 3.06], "In29": [3.08, 0.18, 3.11], "Ga26": [0.21, 3.03, 3.16], "In13": [3.09, 3.23, 0.0], "Al130": [-0.47, 1.37, -4.41], "In9": [-3.13, 3.42, 0.45], "O159": [-2.03, 0.82, -4.14], "As20": [1.47, -4.22, 1.44], "As17": [-1.18, 4.47, 1.74], "As22": [-4.5, 1.56, 1.55], "O131": [-0.38, -2.63, -4.26], "O177": [-0.15, 3.1, -4.13], "Al182": [-3.36, 0.06, -4.84], "Al124": [-1.13, -2.01, -5.82], "O136": [-2.88, -1.56, -5.45], "O181": [0.26, 1.82, -6.19], "As6": [-3.93, 5.19, -1.21], "O244": [-0.84, -0.45, -6.77], "O224": [0.33, -2.76, -6.61], "O183": [-1.91, -3.77, -6.1]}}, "change of HSE06's formation energy in a cell of twice the area, eV": 0.2, "higher_forms_without_the_electronic_search": {"HSE06": [{"eV_higher": 0.13, "net_spin_moment_mu_B": 0, "new_bonds_angstrom": {"As1–As4": 2.47, "As1–As18": 2.55, "As1–As19": 2.46, "Al124–O183": 1.94, "Al130–O181": 1.98, "O137–Al138": 2.18, "O167–Al173": 2.05}, "broken_bonds_angstrom": {"As1–In9": 4.47, "As1–Al130": 4.54, "Al124–O159": 3.39, "Al188–O231": 2.35}}], "r²SCAN": [{"eV_higher": 0.15, "net_spin_moment_mu_B": 0, "new_bonds_angstrom": {"As1–As4": 2.47, "As1–As18": 2.56, "As1–As19": 2.47, "Al124–O183": 1.94, "Al130–O181": 1.99, "O137–Al138": 2.26, "O167–Al173": 2.04}, "broken_bonds_angstrom": {"As1–In9": 4.46, "As1–Al130": 4.54, "Al124–O159": 3.39, "Al188–O231": 2.34}}, {"eV_higher": 0.86, "net_spin_moment_mu_B": 0, "new_bonds_angstrom": {"As1–As4": 2.4, "As1–As18": 2.5, "As1–As19": 2.48, "Al124–O183": 1.95, "Al130–O181": 1.98, "O167–Al173": 2.05}, "broken_bonds_angstrom": {"As1–In9": 5.71, "As1–Al130": 5.8, "Al124–O159": 3.42, "Al188–O231": 2.35}}, {"eV_higher": 1.0, "net_spin_moment_mu_B": 0, "new_bonds_angstrom": {"As1–As4": 2.48, "As1–As18": 2.54, "As4–As19": 2.51, "Al118–O183": 1.92, "O167–Al173": 1.86}, "broken_bonds_angstrom": {"As1–In9": 3.39, "As4–In15": 3.05, "Al124–O159": 3.31, "Al147–O205": 2.88, "Al173–O183": 2.54}}, {"eV_higher": 1.05, "net_spin_moment_mu_B": 0, "new_bonds_angstrom": {"As1–As18": 2.59, "As1–As19": 2.52, "As4–As19": 2.44, "Al124–O183": 1.95, "O137–Al138": 2.11, "O167–Al173": 2.03, "O187–Al230": 1.99}, "broken_bonds_angstrom": {"As19–In25": 4.12, "As19–Ga28": 3.69, "Al124–O159": 3.51, "O187–Al194": 2.59}}, {"eV_higher": 1.11, "net_spin_moment_mu_B": 0, "new_bonds_angstrom": {"As1–As4": 2.32, "As1–As18": 2.45, "Al124–O183": 1.95, "Al130–O181": 2.0, "O137–Al138": 2.25, "O167–Al173": 2.04}, "broken_bonds_angstrom": {"As1–In9": 5.02, "As1–Al130": 3.77, "Al124–O159": 3.39, "Al188–O231": 2.36}}]}}, {"charge": "+2", "formation_energy_eV": {"HSE06": 1.99, "HISS": 1.95, "r²SCAN": 2.52}, "in_HSE06": {"net_spin_moment_mu_B": 1, "atoms": [{"atom": "As1", "bonds_angstrom": {"As4": 2.416, "As19": 2.435}, "bond_angles_degrees": [92.6], "iao_charge": 0.01, "iao_charge_in_the_clean_stack": -0.43}, {"atom": "As4", "bonds_angstrom": {"Al218": 2.383, "As1": 2.416, "In15": 2.647}, "bond_angles_degrees": [97.7, 105.2, 111.9], "iao_charge": -0.29, "iao_charge_in_the_clean_stack": -0.4}, {"atom": "As19", "bonds_angstrom": {"As1": 2.435, "Ga28": 2.519, "In11": 2.594, "In25": 2.654}, "bond_angles_degrees": [98.4, 104.4, 109.8, 110.3, 115.0, 117.4], "iao_charge": -0.07, "iao_charge_in_the_clean_stack": -0.14}, {"atom": "As18", "bonds_angstrom": {"Ga26": 2.489, "In29": 2.624, "In13": 2.625}, "bond_angles_degrees": [96.6, 102.8, 105.1], "iao_charge": -0.21, "iao_charge_in_the_clean_stack": -0.17}, {"atom": "In9", "bonds_angstrom": {"As6": 2.558, "As22": 2.566, "As17": 2.567}, "bond_angles_degrees": [107.0, 120.6, 126.0], "iao_charge": 0.36, "iao_charge_in_the_clean_stack": 0.23}, {"atom": "Al130", "bonds_angstrom": {"O159": 1.679, "O177": 1.786, "O197": 1.808, "O181": 2.008}, "bond_angles_degrees": [80.7, 99.7, 110.2, 118.0, 119.1, 124.2], "iao_charge": 1.38, "iao_charge_in_the_clean_stack": 1.09}, {"atom": "Al124", "bonds_angstrom": {"O131": 1.806, "O224": 1.828, "O244": 1.837, "O136": 1.857, "O183": 1.922}, "iao_charge": 1.32, "iao_charge_in_the_clean_stack": 1.32}, {"atom": "O159", "bonds_angstrom": {"Al130": 1.679, "Al182": 1.683}, "bond_angles_degrees": [149.7], "iao_charge": -0.94, "iao_charge_in_the_clean_stack": -0.9}], "distances_across_the_defect_angstrom": {"As1–As4": 2.42, "As1–As19": 2.43, "As1–As18": 2.99, "As4–As19": 3.51, "As19–As18": 4.0, "As4–As18": 4.81}, "new_bonds_angstrom": {"As1–As4": 2.42, "As1–As19": 2.43, "Al124–O183": 1.92, "Al130–O181": 2.01, "O137–Al138": 2.25, "O167–Al173": 2.04}, "broken_bonds_angstrom": {"As1–In9": 4.77, "As1–Al130": 4.34, "Al124–O159": 3.4, "Al188–O231": 2.38}, "largest_move_of_a_host_atom_angstrom": {"within 5 Å": 2.28, "beyond": 0.73}, "hirshfeld_spins": {"As1": 0.47, "As18": 0.09}, "hyperfine_couplings_MHz": [{"atom": "As18", "isotope": "As-75", "isotropic": 742.8, "principal_values": [725.7, 730.0, 772.6]}, {"atom": "In15", "isotope": "In-115", "isotropic": 636.3, "principal_values": [622.6, 624.4, 661.9]}, {"atom": "As1", "isotope": "As-75", "isotropic": 218.3, "principal_values": [44.4, 54.5, 556.0]}, {"atom": "Ga26", "isotope": "Ga-69", "isotropic": 169.6, "principal_values": [158.3, 160.0, 190.6]}], "localised_orbitals": [{"eV": -0.01, "spin": "up", "filling": 1.0, "share_on_the_near_atoms": 0.74, "largest_shares": {"As1": 0.31, "As18": 0.14, "As4": 0.07, "Ga26": 0.05}}, {"eV": 0.87, "spin": "down", "filling": 0.0, "share_on_the_near_atoms": 0.55, "largest_shares": {"As1": 0.22, "As18": 0.05, "In15": 0.04, "In9": 0.04}}], "included_correction_for_periodic_images_eV": 0.15, "near_atoms_angstrom": {"As1": [-0.19, -0.27, -0.29], "As19": [-1.25, -1.37, 1.6], "As18": [1.38, 1.63, 1.4], "As4": [0.64, -2.36, -1.17], "O197": [0.79, 0.06, -3.85], "Al218": [0.81, -1.69, -3.46], "In15": [3.02, -2.68, -0.06], "In11": [-2.9, -2.88, 0.29], "Ga28": [0.21, -2.79, 3.09], "In25": [-2.82, 0.19, 3.08], "In29": [2.96, 0.32, 3.03], "Ga26": [0.29, 3.04, 3.14], "In13": [3.04, 3.24, 0.15], "Al130": [-0.4, 1.34, -4.32], "In9": [-3.1, 3.43, 0.49], "O159": [-1.97, 0.75, -4.15], "As20": [1.53, -4.25, 1.57], "As17": [-1.15, 4.5, 1.77], "As22": [-4.51, 1.57, 1.56], "O131": [-0.38, -2.63, -4.37], "O177": [-0.13, 3.09, -4.11], "Al182": [-3.34, 0.05, -4.84], "Al124": [-1.14, -2.04, -5.9], "O181": [0.29, 1.78, -6.15], "O136": [-2.89, -1.55, -5.51], "As6": [-3.93, 5.16, -1.2], "O244": [-0.82, -0.47, -6.8], "O224": [0.33, -2.79, -6.69], "O183": [-1.94, -3.77, -6.17]}}, "change of HSE06's formation energy in a cell of twice the area, eV": 0.13, "higher_forms_without_the_electronic_search": {"r²SCAN": [{"eV_higher": 0.27, "net_spin_moment_mu_B": 1, "new_bonds_angstrom": {"As1–As4": 2.48, "As1–As18": 2.54, "Al124–O183": 1.97, "O167–Al173": 2.04}, "broken_bonds_angstrom": {"As1–In9": 4.36, "As1–Al130": 2.97, "Al124–O159": 3.5}}, {"eV_higher": 0.4, "net_spin_moment_mu_B": 1, "new_bonds_angstrom": {"As1–As19": 2.5, "As4–As19": 2.45, "Al124–O183": 2.0, "O167–Al173": 2.08}, "broken_bonds_angstrom": {"As19–In25": 3.99, "As19–Ga28": 3.98, "Al124–O159": 3.36}}, {"eV_higher": 0.54, "net_spin_moment_mu_B": 1, "new_bonds_angstrom": {"As1–As4": 2.5, "As4–As19": 2.51, "Al118–O183": 1.99, "O167–Al173": 2.08}, "broken_bonds_angstrom": {"As4–In15": 3.47}}, {"eV_higher": 0.58, "net_spin_moment_mu_B": 1, "new_bonds_angstrom": {"As1–As18": 2.55, "As4–As20": 2.57, "Al118–O183": 1.96, "O167–Al173": 1.93}, "broken_bonds_angstrom": {"In15–As20": 3.16, "Al124–O159": 3.03, "Al173–O183": 2.29}}]}}, {"charge": "+1", "formation_energy_eV": {"HSE06": 1.15, "HISS": 1.39, "r²SCAN": 1.4}, "in_HSE06": {"net_spin_moment_mu_B": 0, "atoms": [{"atom": "As1", "bonds_angstrom": {"As4": 2.414, "Al130": 2.459, "In9": 2.682}, "bond_angles_degrees": [98.1, 112.5, 126.2], "iao_charge": -0.35, "iao_charge_in_the_clean_stack": -0.43}, {"atom": "As4", "bonds_angstrom": {"As1": 2.414, "As19": 2.48, "As18": 2.505}, "bond_angles_degrees": [96.1, 108.7, 113.0], "iao_charge": 0.13, "iao_charge_in_the_clean_stack": -0.4}, {"atom": "As19", "bonds_angstrom": {"As4": 2.48, "Ga28": 2.496, "In25": 2.664, "In11": 2.667}, "bond_angles_degrees": [106.5, 106.5, 108.0, 110.0, 112.7, 112.9], "iao_charge": -0.07, "iao_charge_in_the_clean_stack": -0.14}, {"atom": "As18", "bonds_angstrom": {"As4": 2.505, "Ga26": 2.517, "In29": 2.655, "In13": 2.69}, "bond_angles_degrees": [102.1, 105.9, 107.2, 110.4, 111.2, 118.9], "iao_charge": -0.1, "iao_charge_in_the_clean_stack": -0.17}, {"atom": "In15", "bonds_angstrom": {"As20": 2.738, "As23": 2.835, "Al218": 2.904}, "bond_angles_degrees": [92.7, 122.1, 138.4], "iao_charge": 0.14, "iao_charge_in_the_clean_stack": 0.27}, {"atom": "Al218", "bonds_angstrom": {"O131": 1.797, "O197": 1.816, "O160": 1.819, "In15": 2.904}, "bond_angles_degrees": [90.8, 93.6, 104.8, 110.2, 113.5, 134.4], "iao_charge": 1.04, "iao_charge_in_the_clean_stack": 1.05}, {"atom": "As7", "bonds_angstrom": {"As8": 2.465, "Al111": 2.532, "Ga16": 2.566}, "bond_angles_degrees": [95.0, 102.9, 104.6], "iao_charge": -0.22, "iao_charge_in_the_clean_stack": -0.18}], "distances_across_the_defect_angstrom": {"As1–As4": 2.41, "As4–As19": 2.48, "As4–As18": 2.51, "As1–As19": 3.64, "As19–As18": 4.05, "As1–As18": 4.1}, "new_bonds_angstrom": {"As1–As4": 2.41, "As4–As18": 2.51, "As4–As19": 2.48, "In15–Al218": 2.9, "Al118–O183": 1.96, "O167–Al173": 2.0}, "broken_bonds_angstrom": {"As4–In15": 3.59, "As4–Al218": 3.86, "As7–In15": 3.16}, "largest_move_of_a_host_atom_angstrom": {"within 5 Å": 2.53, "beyond": 0.41}, "included_correction_for_periodic_images_eV": 0.06, "near_atoms_angstrom": {"As4": [0.16, 0.05, 0.11], "As1": [-1.59, 1.04, -1.24], "As19": [-1.35, -1.27, 1.57], "As18": [1.37, 1.73, 1.51], "O197": [1.07, -0.07, -3.35], "Al130": [-0.36, 1.14, -3.37], "In15": [2.54, -2.55, -0.59], "Al218": [1.21, -1.86, -3.08], "Ga28": [0.07, -2.75, 3.0], "In11": [-2.87, -2.89, 0.09], "In9": [-2.8, 3.08, -0.01], "In29": [2.96, 0.19, 2.98], "In25": [-3.01, 0.25, 2.98], "In13": [3.0, 3.26, 0.02], "Ga26": [0.05, 3.16, 3.11], "As20": [1.33, -4.1, 1.32], "O159": [-1.48, 0.1, -4.33], "As23": [4.27, -1.34, 1.3], "O131": [-0.13, -2.58, -4.03], "O160": [2.75, -1.91, -4.04], "As8": [-5.0, -1.75, -1.03], "As7": [5.36, -3.67, -1.46], "Ga16": [-5.55, -5.48, 0.09], "Al111": [-5.51, -4.2, -3.74]}}, "change of HSE06's formation energy in a cell of twice the area, eV": 0.14, "higher_forms_without_the_electronic_search": {"HSE06": [{"eV_higher": 0.15, "net_spin_moment_mu_B": 0, "new_bonds_angstrom": {"As1–As4": 2.4, "As4–As18": 2.47, "As4–As19": 2.52, "In15–Al218": 2.9, "Al118–O183": 1.96, "O167–Al173": 2.01}, "broken_bonds_angstrom": {"As4–In15": 3.57, "As4–Al218": 3.93, "As7–In15": 3.19}}], "r²SCAN": [{"eV_higher": 0.16, "net_spin_moment_mu_B": 0, "new_bonds_angstrom": {"As1–As4": 2.4, "As4–As18": 2.48, "As4–As19": 2.53, "In15–Al218": 2.91, "Al118–O183": 1.98, "O167–Al173": 2.04}, "broken_bonds_angstrom": {"As4–In15": 3.61, "As4–Al218": 3.92, "As7–In15": 3.15}}, {"eV_higher": 0.41, "net_spin_moment_mu_B": 0, "new_bonds_angstrom": {"As1–As4": 2.41, "As4–As18": 2.5, "As4–As19": 2.49, "In15–Al218": 2.95, "Al124–O183": 2.07, "O167–Al173": 2.03}, "broken_bonds_angstrom": {"As4–In15": 3.2, "As4–Al218": 4.06, "As7–In15": 3.62, "Al124–O159": 3.1}}, {"eV_higher": 0.81, "net_spin_moment_mu_B": 0, "new_bonds_angstrom": {"As1–As4": 2.39, "As4–As18": 2.51, "As4–As19": 2.49, "In15–Al218": 2.94, "Al118–O183": 1.98, "O167–Al173": 2.04}, "broken_bonds_angstrom": {"As4–In15": 5.09, "As4–Al218": 5.17}}, {"eV_higher": 0.92, "net_spin_moment_mu_B": 0, "new_bonds_angstrom": {"As1–As18": 2.47, "As4–As18": 2.47, "In13–In29": 3.22, "As18–As19": 2.47}, "broken_bonds_angstrom": {"As2–In13": 3.17, "In13–As18": 4.07, "As18–Ga26": 4.82, "As18–In29": 4.02}}, {"eV_higher": 1.09, "net_spin_moment_mu_B": 0, "new_bonds_angstrom": {"As1–As19": 2.41, "As4–As19": 2.5, "As6–Al118": 2.76, "In11–In25": 3.04, "As18–As19": 2.55}, "broken_bonds_angstrom": {"In11–As19": 3.67, "As19–In25": 3.38, "As19–Ga28": 4.53}}, {"eV_higher": 1.13, "net_spin_moment_mu_B": 0, "new_bonds_angstrom": {"As1–As4": 2.49, "As4–As19": 2.52, "Al118–O183": 2.08, "O137–Al138": 2.13, "O167–Al173": 2.22}, "broken_bonds_angstrom": {"As4–In15": 4.14, "Al155–O164": 2.79}}, {"eV_higher": 1.16, "net_spin_moment_mu_B": 0, "new_bonds_angstrom": {"As1–As19": 2.49, "As4–As19": 2.49}, "broken_bonds_angstrom": {"As19–In25": 3.78, "As19–Ga28": 4.35}}, {"eV_higher": 1.26, "net_spin_moment_mu_B": 0, "new_bonds_angstrom": {"As1–As4": 2.5, "As1–As18": 2.55, "Al124–O183": 1.98, "O167–Al173": 2.03}, "broken_bonds_angstrom": {"As1–In9": 4.04, "Al124–O159": 3.49}}, {"eV_higher": 1.35, "net_spin_moment_mu_B": 0, "new_bonds_angstrom": {"As1–As4": 2.52, "As4–As19": 2.52, "Al118–O183": 2.19, "O206–Al234": 2.24}, "broken_bonds_angstrom": {"As4–In15": 3.71}}, {"eV_higher": 1.61, "net_spin_moment_mu_B": 0, "new_bonds_angstrom": {"As1–As18": 2.59, "As4–As19": 2.52, "Al124–O183": 1.98, "O167–Al173": 2.04}, "broken_bonds_angstrom": {"As19–In25": 3.79, "Al124–O159": 3.48}}, {"eV_higher": 1.64, "net_spin_moment_mu_B": 0, "new_bonds_angstrom": {"As1–As4": 2.41, "As1–As19": 2.45, "Al124–O183": 1.92, "Al130–O181": 2.05, "O167–Al173": 2.03}, "broken_bonds_angstrom": {"As1–In9": 4.81, "As1–Al130": 4.32, "Al124–O159": 3.4, "Al188–O231": 2.38}}]}}, {"charge": "0", "formation_energy_eV": {"HSE06": 2.26, "HISS": 2.7, "r²SCAN": 2.24}, "in_HSE06": {"net_spin_moment_mu_B": 1, "atoms": [{"atom": "As1", "bonds_angstrom": {"As4": 2.409, "Al130": 2.453, "In9": 2.675}, "bond_angles_degrees": [90.2, 114.2, 124.6], "iao_charge": -0.33, "iao_charge_in_the_clean_stack": -0.43}, {"atom": "As4", "bonds_angstrom": {"As1": 2.409, "As19": 2.44}, "bond_angles_degrees": [100.7], "iao_charge": 0.03, "iao_charge_in_the_clean_stack": -0.4}, {"atom": "As19", "bonds_angstrom": {"As4": 2.44, "Ga28": 2.497, "In11": 2.615, "In25": 2.668}, "bond_angles_degrees": [101.7, 108.4, 109.0, 110.0, 111.3, 115.8], "iao_charge": -0.08, "iao_charge_in_the_clean_stack": -0.14}, {"atom": "As18", "bonds_angstrom": {"Ga26": 2.482, "In13": 2.62, "In29": 2.62}, "bond_angles_degrees": [101.4, 101.5, 104.9], "iao_charge": -0.21, "iao_charge_in_the_clean_stack": -0.17}, {"atom": "In15", "bonds_angstrom": {"As20": 2.753, "As23": 2.843, "Al218": 2.916}, "bond_angles_degrees": [92.4, 118.7, 137.5], "iao_charge": 0.13, "iao_charge_in_the_clean_stack": 0.27}, {"atom": "Al218", "bonds_angstrom": {"O131": 1.81, "O197": 1.822, "O160": 1.849, "In15": 2.916}, "bond_angles_degrees": [89.1, 90.9, 104.7, 106.9, 116.1, 135.6], "iao_charge": 0.99, "iao_charge_in_the_clean_stack": 1.05}], "distances_across_the_defect_angstrom": {"As1–As4": 2.41, "As4–As19": 2.44, "As4–As18": 2.91, "As1–As19": 3.73, "As19–As18": 4.07, "As1–As18": 4.23}, "new_bonds_angstrom": {"As1–As4": 2.41, "As4–As19": 2.44, "In15–Al218": 2.92, "Al118–O183": 1.97, "O167–Al173": 2.01}, "broken_bonds_angstrom": {"As4–In15": 3.6, "As4–Al218": 3.4}, "largest_move_of_a_host_atom_angstrom": {"within 5 Å": 2.18, "beyond": 0.4}, "hirshfeld_spins": {"As4": 0.37, "As18": 0.11}, "hyperfine_couplings_MHz": [{"atom": "As18", "isotope": "As-75", "isotropic": 915.1, "principal_values": [894.8, 901.0, 949.6]}, {"atom": "As4", "isotope": "As-75", "isotropic": 198.6, "principal_values": [60.9, 63.1, 471.7]}, {"atom": "Ga26", "isotope": "Ga-69", "isotropic": 224.7, "principal_values": [212.8, 214.4, 246.8]}, {"atom": "In9", "isotope": "In-115", "isotropic": 196.8, "principal_values": [183.2, 184.2, 223.0]}], "localised_orbitals": [{"eV": 0.58, "spin": "up", "filling": 1.0, "share_on_the_near_atoms": 0.72, "largest_shares": {"As4": 0.28, "As18": 0.13, "As1": 0.05, "Ga26": 0.05}}, {"eV": 1.29, "spin": "down", "filling": 0.0, "share_on_the_near_atoms": 0.38, "largest_shares": {"As4": 0.13, "As18": 0.04, "In13": 0.03, "Ga26": 0.03}}], "included_correction_for_periodic_images_eV": 0.0, "near_atoms_angstrom": {"As4": [-0.11, -0.3, -0.26], "As19": [-1.41, -1.38, 1.5], "As1": [-1.83, 0.96, -1.39], "As18": [1.31, 1.65, 1.37], "O197": [1.05, -0.05, -3.35], "Al130": [-0.4, 1.14, -3.38], "Al218": [1.16, -1.84, -3.01], "In15": [2.63, -2.6, -0.61], "Ga28": [0.08, -2.76, 2.95], "In9": [-2.76, 3.04, 0.01], "In29": [2.92, 0.26, 2.9], "In25": [-2.96, 0.24, 2.95], "In11": [-2.94, -2.99, 0.11], "Ga26": [0.2, 3.12, 3.04], "In13": [2.99, 3.22, 0.12], "As20": [1.36, -4.12, 1.3], "O159": [-1.46, 0.08, -4.4], "As23": [4.29, -1.34, 1.32], "O131": [-0.15, -2.58, -4.02], "O160": [2.71, -1.9, -4.02]}}, "change of HSE06's formation energy in a cell of twice the area, eV": 0.02, "higher_forms_without_the_electronic_search": {"HSE06": [{"eV_higher": 0.29, "net_spin_moment_mu_B": 1, "new_bonds_angstrom": {"As1–As18": 2.46, "As4–As18": 2.46, "As18–As19": 2.47}, "broken_bonds_angstrom": {"In13–As18": 4.03, "As18–Ga26": 4.47, "As18–In29": 3.85}}], "r²SCAN": [{"eV_higher": 0.28, "net_spin_moment_mu_B": 1, "new_bonds_angstrom": {"As1–As18": 2.47, "As4–As18": 2.47, "As18–As19": 2.48}, "broken_bonds_angstrom": {"In13–As18": 4.1, "As18–Ga26": 4.42, "As18–In29": 3.82}}, {"eV_higher": 0.62, "net_spin_moment_mu_B": 1, "new_bonds_angstrom": {"As1–As19": 2.5, "As4–As19": 2.72}, "broken_bonds_angstrom": {"As19–Ga28": 4.39}}, {"eV_higher": 0.68, "net_spin_moment_mu_B": 1, "new_bonds_angstrom": {"As1–As4": 2.54, "As4–As19": 2.54}, "broken_bonds_angstrom": {"As4–In15": 3.18}}, {"eV_higher": 0.84, "net_spin_moment_mu_B": 1, "new_bonds_angstrom": {"As4–As19": 2.5}, "broken_bonds_angstrom": {"As19–In25": 3.82}}, {"eV_higher": 0.87, "net_spin_moment_mu_B": 1, "new_bonds_angstrom": {"As1–As4": 2.49}, "broken_bonds_angstrom": {"As1–In9": 4.0}}]}}, {"charge": "−1", "formation_energy_eV": {"HSE06": 2.8, "HISS": 3.48, "r²SCAN": 2.61}, "in_HSE06": {"net_spin_moment_mu_B": 0, "atoms": [{"atom": "As1", "bonds_angstrom": {"As18": 2.468, "Al130": 2.471, "In9": 2.684}, "bond_angles_degrees": [101.9, 104.5, 119.4], "iao_charge": -0.35, "iao_charge_in_the_clean_stack": -0.43}, {"atom": "As4", "bonds_angstrom": {"Al218": 2.373, "As18": 2.466, "In15": 2.652}, "bond_angles_degrees": [102.0, 105.0, 106.9], "iao_charge": -0.31, "iao_charge_in_the_clean_stack": -0.4}, {"atom": "As19", "bonds_angstrom": {"As18": 2.475, "Ga28": 2.519, "In11": 2.609, "In25": 2.653}, "bond_angles_degrees": [106.5, 108.2, 108.7, 109.8, 110.7, 112.9], "iao_charge": -0.08, "iao_charge_in_the_clean_stack": -0.14}, {"atom": "As18", "bonds_angstrom": {"As4": 2.466, "As1": 2.468, "As19": 2.475}, "bond_angles_degrees": [85.0, 96.7, 103.3], "iao_charge": 0.14, "iao_charge_in_the_clean_stack": -0.17}, {"atom": "As2", "bonds_angstrom": {"H107": 1.517, "Ga12": 2.482, "Al188": 2.494}, "bond_angles_degrees": [90.2, 95.5, 122.2], "iao_charge": -0.16, "iao_charge_in_the_clean_stack": -0.11}, {"atom": "In13", "bonds_angstrom": {"As21": 2.884, "As5": 3.017}, "bond_angles_degrees": [75.0], "iao_charge": 0.09, "iao_charge_in_the_clean_stack": 0.3}, {"atom": "Ga26", "bonds_angstrom": {"As34": 2.489, "As33": 2.5, "As17": 2.552, "In29": 2.904}, "bond_angles_degrees": [100.6, 100.9, 101.3, 104.1, 110.6, 138.1], "iao_charge": 0.0, "iao_charge_in_the_clean_stack": 0.1}, {"atom": "In29", "bonds_angstrom": {"As36": 2.693, "As37": 2.709, "As23": 2.85, "Ga26": 2.904}, "bond_angles_degrees": [88.5, 93.1, 101.1, 104.9, 105.1, 156.9], "iao_charge": 0.14, "iao_charge_in_the_clean_stack": 0.24}], "distances_across_the_defect_angstrom": {"As4–As18": 2.47, "As1–As18": 2.47, "As19–As18": 2.48, "As4–As19": 3.34, "As1–As19": 3.69, "As1–As4": 3.87}, "new_bonds_angstrom": {"As1–As18": 2.47, "As4–As18": 2.47, "As18–As19": 2.48, "Ga26–In29": 2.9}, "broken_bonds_angstrom": {"As2–In13": 3.1, "In13–As18": 3.83, "As18–Ga26": 4.24, "As18–In29": 3.84}, "largest_move_of_a_host_atom_angstrom": {"within 5 Å": 2.5, "beyond": 0.31}, "included_correction_for_periodic_images_eV": 0.03, "near_atoms_angstrom": {"As18": [0.12, -0.06, 0.09], "As1": [-1.71, 0.82, -1.32], "As19": [-1.3, -1.4, 1.6], "As4": [0.66, -2.22, -0.96], "Al130": [-0.56, 1.17, -3.48], "O197": [0.88, 0.03, -3.63], "Al218": [0.92, -1.74, -3.27], "In13": [2.85, 2.63, 0.21], "In9": [-2.64, 2.93, 0.04], "In29": [2.53, 0.72, 2.98], "In15": [3.08, -2.72, 0.0], "In11": [-2.87, -2.95, 0.21], "Ga28": [0.2, -2.84, 3.03], "In25": [-2.89, 0.17, 3.04], "Ga26": [0.48, 2.76, 3.24], "As17": [-1.0, 4.18, 1.71], "As23": [4.32, -1.04, 1.64], "O159": [-1.65, 0.13, -4.48], "As20": [1.55, -4.34, 1.56], "As36": [1.48, -1.26, 4.47], "As33": [-1.25, 1.55, 4.58], "As2": [1.53, 4.85, -1.49], "Ga12": [0.06, 5.85, 0.24], "As5": [5.38, 2.38, -1.4], "H107": [2.72, 5.74, -1.2], "As37": [4.62, 1.64, 4.43], "As34": [1.56, 4.54, 4.61], "As21": [4.66, 4.54, 1.37], "Al188": [1.52, 5.64, -3.86]}}, "change of HSE06's formation energy in a cell of twice the area, eV": 0.19, "higher_forms_without_the_electronic_search": {"r²SCAN": [{"eV_higher": 0.16, "net_spin_moment_mu_B": 0, "new_bonds_angstrom": {"As1–As18": 2.46, "As4–As18": 2.44, "As18–As19": 2.53, "Ga26–In29": 2.9}, "broken_bonds_angstrom": {"In13–As18": 3.57, "As18–Ga26": 3.96, "As18–In29": 3.69}}, {"eV_higher": 0.3, "net_spin_moment_mu_B": 0, "new_bonds_angstrom": {"As1–As4": 2.48, "As4–As19": 2.49, "In15–Al218": 2.99, "Al118–O183": 2.03, "O167–Al173": 2.03}, "broken_bonds_angstrom": {"As4–In15": 3.29}}, {"eV_higher": 0.43, "net_spin_moment_mu_B": 0, "new_bonds_angstrom": {"As1–Al182": 2.74, "As4–As20": 2.55, "Al118–O183": 1.9, "O167–Al173": 1.88}, "broken_bonds_angstrom": {"In15–As20": 3.36, "Al147–O205": 2.94, "Al173–O183": 2.5, "Al184–O214": 2.57}}, {"eV_higher": 0.49, "net_spin_moment_mu_B": 0, "new_bonds_angstrom": {"As1–As4": 2.49, "As4–As19": 2.49, "In15–Al218": 2.93, "Al118–O183": 2.02, "O167–Al173": 2.04}, "broken_bonds_angstrom": {"As4–Al218": 2.85, "As7–In15": 3.36}}, {"eV_higher": 0.68, "net_spin_moment_mu_B": 0, "new_bonds_angstrom": {"As1–Al182": 2.74, "As4–As19": 2.53, "Al118–O183": 1.91, "O167–Al173": 1.89}, "broken_bonds_angstrom": {"Al147–O205": 2.96, "Al173–O183": 2.5, "Al184–O214": 2.57}}, {"eV_higher": 0.75, "net_spin_moment_mu_B": 0, "new_bonds_angstrom": {"As1–As4": 2.6}, "broken_bonds_angstrom": {"As7–In15": 3.39}}, {"eV_higher": 1.61, "net_spin_moment_mu_B": 0, "new_bonds_angstrom": {"As1–As19": 2.53, "As4–Ga28": 2.34}, "broken_bonds_angstrom": {"Ga28–As35": 4.46, "Ga28–As36": 3.98}}]}}, {"charge": "−2", "formation_energy_eV": {"HSE06": 4.29, "HISS": 4.98, "r²SCAN": 3.75}, "in_HSE06": {"net_spin_moment_mu_B": 1, "atoms": [{"atom": "As1", "bonds_angstrom": {"Al130": 2.392, "In9": 2.643, "Al182": 2.73}, "bond_angles_degrees": [72.4, 116.0, 134.7], "iao_charge": -0.54, "iao_charge_in_the_clean_stack": -0.43}, {"atom": "As4", "bonds_angstrom": {"Al218": 2.369, "In15": 2.582}, "bond_angles_degrees": [106.4], "iao_charge": -0.27, "iao_charge_in_the_clean_stack": -0.4}, {"atom": "As19", "bonds_angstrom": {"Ga28": 2.482, "In11": 2.59, "In25": 2.651}, "bond_angles_degrees": [94.6, 99.2, 102.4], "iao_charge": -0.18, "iao_charge_in_the_clean_stack": -0.14}, {"atom": "As18", "bonds_angstrom": {"Ga26": 2.476, "In13": 2.612, "In29": 2.615}, "bond_angles_degrees": [97.2, 100.0, 101.3], "iao_charge": -0.24, "iao_charge_in_the_clean_stack": -0.17}, {"atom": "Al184", "bonds_angstrom": {"O215": 1.729, "O187": 1.743, "O172": 1.785, "O221": 1.847}, "bond_angles_degrees": [88.4, 90.0, 95.1, 107.8, 128.4, 134.5], "iao_charge": 1.36, "iao_charge_in_the_clean_stack": 1.35}, {"atom": "O214", "bonds_angstrom": {"Al179": 1.806, "Al135": 1.864, "Al113": 1.912}, "bond_angles_degrees": [100.6, 115.5, 122.3], "iao_charge": -0.89, "iao_charge_in_the_clean_stack": -0.86}], "distances_across_the_defect_angstrom": {"As4–As19": 3.09, "As19–As18": 3.61, "As1–As19": 4.13, "As1–As4": 4.61, "As4–As18": 4.61, "As1–As18": 4.97}, "new_bonds_angstrom": {"As1–Al182": 2.73}, "broken_bonds_angstrom": {"Al184–O214": 2.52}, "largest_move_of_a_host_atom_angstrom": {"within 5 Å": 0.9, "beyond": 0.49}, "hirshfeld_spins": {"As4": 0.6}, "hyperfine_couplings_MHz": [{"atom": "As4", "isotope": "As-75", "isotropic": 22.4, "principal_values": [-182.2, -166.8, 416.3]}, {"atom": "In25", "isotope": "In-115", "isotropic": 326.4, "principal_values": [307.3, 308.8, 363.1]}, {"atom": "As19", "isotope": "As-75", "isotropic": 329.0, "principal_values": [316.9, 324.6, 345.5]}, {"atom": "In15", "isotope": "In-115", "isotropic": -187.6, "principal_values": [-202.2, -187.1, -173.6]}], "localised_orbitals": [{"eV": -0.09, "spin": "down", "filling": 1.0, "share_on_the_near_atoms": 0.46, "largest_shares": {"As4": 0.15, "As19": 0.09, "As20": 0.06, "Al218": 0.04}}, {"eV": -0.01, "spin": "up", "filling": 1.0, "share_on_the_near_atoms": 0.68, "largest_shares": {"As19": 0.18, "As1": 0.18, "As4": 0.12, "In25": 0.06}}, {"eV": 0.1, "spin": "down", "filling": 1.0, "share_on_the_near_atoms": 0.61, "largest_shares": {"As1": 0.37, "As6": 0.06, "As19": 0.06}}, {"eV": 0.15, "spin": "up", "filling": 1.0, "share_on_the_near_atoms": 0.59, "largest_shares": {"As1": 0.23, "As4": 0.15, "As6": 0.06, "As19": 0.05}}, {"eV": 1.33, "spin": "down", "filling": 0.0, "share_on_the_near_atoms": 0.65, "largest_shares": {"As4": 0.42}}], "included_correction_for_periodic_images_eV": 0.14, "near_atoms_angstrom": {"As19": [-1.01, -1.26, 1.31], "As18": [1.34, 1.47, 1.28], "As4": [0.68, -2.5, -0.96], "As1": [-2.34, 0.82, -2.0], "O197": [0.97, 0.05, -3.39], "Al130": [-0.5, 1.19, -3.48], "Al218": [0.93, -1.74, -3.19], "In25": [-2.75, 0.01, 2.86], "In11": [-2.77, -2.86, 0.29], "Ga28": [0.07, -2.83, 2.91], "In9": [-2.94, 2.81, -0.37], "In29": [2.92, 0.23, 2.95], "Ga26": [0.22, 2.93, 2.94], "In15": [3.07, -2.84, -0.03], "In13": [3.04, 3.13, 0.2], "O159": [-1.3, 0.16, -4.71], "As20": [1.49, -4.42, 1.58], "Al182": [-3.13, 0.09, -4.51], "O221": [1.13, 4.07, -8.17], "O187": [-0.88, 3.28, -9.51], "Al184": [0.62, 4.05, -9.95], "O172": [2.25, 3.47, -10.35], "O215": [-0.1, 5.58, -10.31], "Al179": [2.36, 2.74, -12.06], "O214": [0.65, 3.24, -12.33], "Al113": [-0.56, 1.83, -12.8], "Al135": [0.89, 4.74, -13.41]}}, "change of HSE06's formation energy in a cell of twice the area, eV": 0.17, "higher_forms_without_the_electronic_search": {"r²SCAN": [{"eV_higher": 0.08, "net_spin_moment_mu_B": 1, "new_bonds_angstrom": {"As4–Al188": 2.79}, "broken_bonds_angstrom": {"Al184–O214": 2.76}}, {"eV_higher": 0.2, "net_spin_moment_mu_B": 1}, {"eV_higher": 1.13, "net_spin_moment_mu_B": 1, "new_bonds_angstrom": {"As4–Ga28": 2.41}, "broken_bonds_angstrom": {"Ga28–As35": 4.15, "Ga28–As36": 3.76}}]}}, {"charge": "−3", "formation_energy_eV": {"HSE06": 5.16, "HISS": 6.12, "r²SCAN": 4.4}, "in_HSE06": {"net_spin_moment_mu_B": 0, "atoms": [{"atom": "As1", "bonds_angstrom": {"Al130": 2.395, "In9": 2.634, "Al182": 2.706}, "bond_angles_degrees": [72.6, 115.0, 131.6], "iao_charge": -0.55, "iao_charge_in_the_clean_stack": -0.43}, {"atom": "As4", "bonds_angstrom": {"Al218": 2.377, "In15": 2.572, "Al188": 2.746}, "bond_angles_degrees": [102.0, 105.1, 120.5], "iao_charge": -0.47, "iao_charge_in_the_clean_stack": -0.4}, {"atom": "As19", "bonds_angstrom": {"Ga28": 2.46, "In11": 2.59, "In25": 2.627}, "bond_angles_degrees": [94.9, 98.4, 102.5], "iao_charge": -0.22, "iao_charge_in_the_clean_stack": -0.14}, {"atom": "As18", "bonds_angstrom": {"Ga26": 2.471, "In29": 2.597, "In13": 2.605}, "bond_angles_degrees": [98.9, 99.5, 101.2], "iao_charge": -0.25, "iao_charge_in_the_clean_stack": -0.17}, {"atom": "Al184", "bonds_angstrom": {"O215": 1.722, "O187": 1.743, "O172": 1.778, "O221": 1.799}, "bond_angles_degrees": [92.3, 93.4, 94.6, 115.9, 125.4, 131.3], "iao_charge": 1.37, "iao_charge_in_the_clean_stack": 1.35}, {"atom": "O214", "bonds_angstrom": {"Al179": 1.786, "Al135": 1.834, "Al113": 1.882}, "bond_angles_degrees": [102.9, 117.8, 125.9], "iao_charge": -0.9, "iao_charge_in_the_clean_stack": -0.86}], "distances_across_the_defect_angstrom": {"As19–As18": 3.55, "As1–As19": 4.14, "As4–As19": 4.58, "As1–As18": 4.94, "As1–As4": 5.7, "As4–As18": 6.02}, "new_bonds_angstrom": {"As1–Al182": 2.71, "As4–Al188": 2.75, "O167–Al173": 2.27}, "broken_bonds_angstrom": {"Al184–O214": 2.84}, "largest_move_of_a_host_atom_angstrom": {"within 5 Å": 1.94, "beyond": 0.53}, "localised_orbitals": [{"eV": -0.09, "spin": "both", "filling": 1.0, "share_on_the_near_atoms": 0.44, "largest_shares": {"As1": 0.17, "As4": 0.08, "As20": 0.08, "As7": 0.04}}, {"eV": 0.11, "spin": "both", "filling": 1.0, "share_on_the_near_atoms": 0.5, "largest_shares": {"As4": 0.31, "As20": 0.09, "As1": 0.05}}, {"eV": 0.27, "spin": "both", "filling": 1.0, "share_on_the_near_atoms": 0.55, "largest_shares": {"As1": 0.28, "As4": 0.12, "As6": 0.1, "As7": 0.09}}], "included_correction_for_periodic_images_eV": 0.33, "near_atoms_angstrom": {"As19": [-1.0, -1.36, 1.35], "As18": [1.31, 1.34, 1.33], "As1": [-2.3, 0.72, -1.98], "O197": [1.02, -0.04, -3.3], "Al130": [-0.46, 1.16, -3.44], "Al218": [1.02, -1.86, -3.28], "In25": [-2.76, -0.1, 2.84], "In9": [-2.94, 2.7, -0.35], "In11": [-2.72, -2.99, 0.3], "Ga26": [0.2, 2.83, 2.95], "In29": [2.91, 0.08, 2.94], "Ga28": [0.04, -2.91, 2.95], "In13": [3.03, 2.96, 0.24], "As4": [1.22, -3.76, -1.86], "In15": [3.1, -3.18, -0.22], "O159": [-1.26, 0.19, -4.71], "As20": [1.45, -4.45, 1.58], "Al182": [-3.11, 0.13, -4.49], "Al188": [1.53, -5.8, -3.68], "O221": [1.17, 4.18, -8.06], "O187": [-0.87, 3.42, -9.44], "Al184": [0.64, 4.22, -9.78], "O172": [2.2, 3.58, -10.35], "O215": [-0.08, 5.69, -10.3], "Al179": [2.33, 2.78, -12.02], "O214": [0.66, 3.25, -12.45], "Al113": [-0.57, 1.87, -12.83], "Al135": [0.91, 4.78, -13.43]}}, "change of HSE06's formation energy in a cell of twice the area, eV": 0.23, "higher_forms_without_the_electronic_search": {"r²SCAN": [{"eV_higher": 1.01, "net_spin_moment_mu_B": 0, "new_bonds_angstrom": {"As1–Al182": 2.67, "As4–Ga28": 2.45, "O167–Al173": 2.28}, "broken_bonds_angstrom": {"Ga28–As35": 3.95, "Ga28–As36": 3.63}}]}}], "charges_tried_and_not_held": {"r²SCAN": {"+4": "a hole lay in the stack's own filled states, wholly or in part"}}, "agreement_of_the_functionals": {"formation_energies_of_one_sign": "7 of 7"}, "run_times": ["r²SCAN relaxation in our DFT code, 35 runs (246 to 247 atoms): 162 to 4,960 s each on 16 vCPUs (AMD EPYC, AMD EPYC 9755, Intel Xeon, Intel Xeon 6975P-C).", "search of the defect's forms with the learned potential PET-MAD, 2 runs (246 atoms): 262 to 299 s each on 16 vCPUs (AMD EPYC, Intel Xeon).", "r²SCAN single point with a search for lower states in our DFT code (247 atoms): 108 s on 32 vCPUs (AMD EPYC).", "r²SCAN rough single points on the proposed forms in our DFT code, 8 runs (246 atoms): 154 to 735 s each on 16 vCPUs (AMD EPYC, AMD EPYC 9755, Intel Xeon).", "relaxations with a learned potential, and not DFT, 14 runs (246 atoms): 7 to 15 s each on one shared H100.", "r²SCAN relaxation in our DFT code, 48 runs (246 to 247 atoms): 14 to 43 s each on one H100.", "r²SCAN single point with a search for lower states in our DFT code, 7 runs (246 atoms): 16 to 30 s each on one H100.", "HSE06 relaxation in our DFT code (247 atoms): 280 s on 32 vCPUs (AMD EPYC).", "HSE06 single point with a search for lower states in our DFT code (247 atoms): 54 s on one H200.", "HSE06 relaxation in our DFT code, 20 runs (246 to 493 atoms): 22 to 183 s each on one H100.", "HSE06 single point with a search for lower states in our DFT code, 14 runs (246 atoms): 54 to 290 s each on one H100.", "HISS single point with a search for lower states in our DFT code, 7 runs (246 atoms): 68 to 76 s each on one H100.", "HISS single point with a search for lower states in our DFT code (247 atoms): 81 s on one H200.", "TASK single point with a search for lower states in our DFT code, 7 runs (246 atoms): 15 to 23 s each on one H100.", "TASK single point with a search for lower states in our DFT code (247 atoms): 102 s on 32 vCPUs (AMD EPYC).", "HSE06 relaxation in our DFT code (494 atoms): 60 s on one H200."]}